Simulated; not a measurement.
{"formula": "Sr3In2(PO4)4", "space_group": "P2_1/c", "property": "band gap under pressure", "method": {"name": "r²SCAN, from cells of slightly less and more volume with the shape and atoms relaxed, at 0 K", "program": "dft", "known_error": "In our tests of r²SCAN on nine mostly stiff crystals without moments, the gap's dE/d ln V was on average 1.0 eV from the measured one and its dE/dP 7 meV per GPa, though a soft crystal's error per GPa can be many times that."}, "notes": ["The remaining notes are on the crystal's structure and ground state.", "The gap in r²SCAN is typically 20 to 30% too narrow, by our tests."], "caution": "Some of these results are doubtful; see the notes after them.", "values": {"gap_slope_with_pressure_meV_per_GPa": null, "gap_slope_with_log_volume_eV": null, "least_direct_gap_slope_with_log_volume_eV": null, "hydrostatic_bulk_modulus_GPa": null}, "structure": {"cell": {"a": 8.721, "b": 9.716, "c": 8.89, "beta": 116.03}, "sites": [["Sr", "2a", 0, 0, 0], ["Sr", "4e", 0.2493, 0.158, 0.4483], ["In", "4e", 0.265, 0.6359, 0.27], ["P", "4e", 0.0321, 0.6333, 0.8499], ["P", "4e", 0.4098, 0.5784, 0.6954], ["O", "4e", 0.0408, 0.5087, 0.2303], ["O", "4e", 0.0749, 0.704, 0.7163], ["O", "4e", 0.0972, 0.2236, 0.6251], ["O", "4e", 0.1932, 0.5979, 0.0098], ["O", "4e", 0.2833, 0.6204, 0.5166], ["O", "4e", 0.3257, 0.0377, 0.2474], ["O", "4e", 0.4155, 0.0407, 0.7963], ["O", "4e", 0.4485, 0.7048, 0.816]], "relaxed_in": "r²SCAN", "starting_structure": "a guess, made by putting other elements into another crystal's structure, and relaxing or resizing it with learned potentials"}, "ground_state": {"method": "r²SCAN", "program": "dft", "energy_above_hull_meV_per_atom": 0, "band_gap_eV": 4.75, "magnetic_order": "none"}, "notes_on_the_results": {"notes": ["Under pressure the structure rearranges, with atoms moving by up to 0.14 Å, so the numbers that follow may be far off, and don't count as results. With 2% less and more volume (steps of 0.02 in ln V), and the shape and atoms relaxed, the pressure changes by +0.60 and −1.00 GPa, which is a bulk modulus of 40.0 GPa. Each 1% of volume changes a by 0.60%, b by 0.39% and c by 0.19%, and the angles too. The r²SCAN gap changes by +47 meV when squeezed and by −85 meV when stretched, so dE/d ln V is −3.30 eV and dE/dP is 82.4 meV per GPa. The gap stays direct, so the least direct gap has nearly the same slope."]}, "run_times": {"this_property": ["r²SCAN relaxation in a fixed cell, 9 runs (50 atoms, 60 k-points): from 42 s to 90 s (both of those: 6 steps) on 16 vCPUs, summing to 10 min.", "r²SCAN single point with band energies, 3 runs (50 atoms, 16 k-points): from 11 s (bands at 26 k-points) to 21 s (bands at 56 k-points) on 16 vCPUs, summing to 52 s.", "Together these used 2.9 vCPU-hours."]}}